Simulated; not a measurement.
{"series": "dissociative adsorption, as the site's atoms change (reaction: SiH₄(g) → SiH₃* + H*; crystal: Si; face: (001)-2×1; cover of the other sites: none; site: the two atoms of one dimer)", "what_changes": "the site's atoms", "about": "These values are gathered from the members' own records, and the series may have further members that aren't given here. A pair of members is compared in the methods that have both. The methods disagree on it if two put it in opposite orders, each by more than any stated margin, and it's otherwise too close to tell if one is within that margin. Signs are counted likewise. A percentage is null where the mean size is within the margin. Agreement between methods doesn't show that they're right.", "quantities": [{"quantity": "the barrier from the lowest earlier minimum on the surface to the saddle, in eV", "methods_and_checks": ["Plane-wave PAW DFT on slabs in the DFT code, with no zero-point terms. A learned potential proposed the structures, r²SCAN+rVV10 converged them, and any other method is a single point on those. This sort of step missed our check against measurements. Against 3 measured activation energies of hydrides' and HCl's sticking on Si(001) and Ge(001), with zero-point terms added and the lowest of our mechanisms for each, r²SCAN+rVV10 was off by 0.33 eV on average (98% of their mean size), and too low in each. On the same structures the error was 0.26 eV (77%) in HSE06-D3(BJ), 0.21 eV (62%) in rev-vdW-DF2, 0.19 eV (57%) in RPBE. An apparent activation energy of sticking is only a rough measure of the saddle's energy from the gas. RPBE has no dispersion term, so can put a state that dispersion binds, as it does a large adsorbed molecule, far too high. The methods' agreement is therefore also counted without it."], "members": [{"member": "at the two atoms of one dimer (bare Ge and bare Ge)", "r²SCAN+rVV10": 0.55, "HSE06-D3(BJ)": 0.67, "rev-vdW-DF2": 0.67, "RPBE": 0.51}, {"member": "at the two atoms of one dimer (bare Si and bare As)", "note": "The program warned of one of its states in HSE06-D3(BJ).", "r²SCAN+rVV10": 0.35, "HSE06-D3(BJ)": 0.33, "rev-vdW-DF2": 0.4, "RPBE": 0.43}, {"member": "at the two atoms of one dimer (bare Si and bare C)", "note": "Its own record lists a doubt. Its reaction energy is for the product in which SiH₃ goes to the Si atom and H to the C atom, and its other values are for a path on which SiH₃ goes to the C atom and H to the Si atom.", "r²SCAN+rVV10": 0.08, "HSE06-D3(BJ)": 0.04, "rev-vdW-DF2": 0.11, "RPBE": 0.16}, {"member": "at the two atoms of one dimer (bare Si and bare Ga)", "note": "Its own record lists a doubt. Its reaction energy is for the product in which SiH₃ goes to the Ga atom and H to the Si atom, and its other values are for a path on which SiH₃ goes to the Si atom and H to the Ga atom.", "r²SCAN+rVV10": 0.68, "HSE06-D3(BJ)": 0.79, "rev-vdW-DF2": 0.73, "RPBE": 0.56}, {"member": "at the two atoms of one dimer (bare Si and bare Ge)", "r²SCAN+rVV10": 0.38, "HSE06-D3(BJ)": 0.46, "rev-vdW-DF2": 0.46, "RPBE": 0.3}, {"member": "at the two atoms of one dimer (bare Si and bare P)", "note": "The program warned of one of its states in HSE06-D3(BJ).", "r²SCAN+rVV10": 0.24, "HSE06-D3(BJ)": 0.2, "rev-vdW-DF2": 0.28, "RPBE": 0.32}, {"member": "at the two atoms of one dimer (bare Si and bare Sb)", "note": "Only a part of the step has a saddle."}, {"member": "at the two atoms of one dimer (bare Si and bare Si)", "note": "Its own record lists a doubt.", "r²SCAN+rVV10": 0.23, "HSE06-D3(BJ)": 0.26, "rev-vdW-DF2": 0.3, "RPBE": 0.28}, {"member": "at the two atoms of one dimer (bare Si and bare Sn)", "note": "No path was found."}], "agreement": {"margin": 0.03, "all methods but RPBE": {"on_each_member's_sign": {"agree": 7, "disagree": 0}, "on_each_pair's_order": {"agree": 19, "disagree": 0, "too_close_to_tell": 2}}, "all methods": {"on_each_member's_sign": {"agree": 7, "disagree": 0}, "on_each_pair's_order": {"agree": 17, "disagree": 2, "too_close_to_tell": 2}}, "HSE06-D3(BJ) against r²SCAN+rVV10": {"on_each_member's_sign": {"agree": 7, "disagree": 0}, "on_each_pair's_order": {"agree": 19, "disagree": 0, "too_close_to_tell": 2}, "mean_difference": 0.0343, "mean_absolute_difference_as_percent_of_the_mean_size": 17.5, "mean_absolute_difference_in_changes_between_members_as_percent_of_their_mean_size": 34.1}, "rev-vdW-DF2 against r²SCAN+rVV10": {"on_each_member's_sign": {"agree": 7, "disagree": 0}, "on_each_pair's_order": {"agree": 19, "disagree": 0, "too_close_to_tell": 2}, "mean_difference": 0.0629, "mean_absolute_difference_as_percent_of_the_mean_size": 17.5, "mean_absolute_difference_in_changes_between_members_as_percent_of_their_mean_size": 14.3}, "RPBE against r²SCAN+rVV10": {"on_each_member's_sign": {"agree": 7, "disagree": 0}, "on_each_pair's_order": {"agree": 17, "disagree": 0, "too_close_to_tell": 4}, "mean_difference": 0.00714, "mean_absolute_difference_as_percent_of_the_mean_size": 21.1, "mean_absolute_difference_in_changes_between_members_as_percent_of_their_mean_size": 40.3}}}, {"quantity": "the largest rise on the whole way from the reactants to the products, any desorption included, in eV", "methods_and_checks": ["Plane-wave PAW DFT on slabs in the DFT code, with no zero-point terms. A learned potential proposed the structures, r²SCAN+rVV10 converged them, and any other method is a single point on those. This sort of step missed our check against measurements. Against 3 measured activation energies of hydrides' and HCl's sticking on Si(001) and Ge(001), with zero-point terms added and the lowest of our mechanisms for each, r²SCAN+rVV10 was off by 0.33 eV on average (98% of their mean size), and too low in each. On the same structures the error was 0.26 eV (77%) in HSE06-D3(BJ), 0.21 eV (62%) in rev-vdW-DF2, 0.19 eV (57%) in RPBE. An apparent activation energy of sticking is only a rough measure of the saddle's energy from the gas. RPBE has no dispersion term, so can put a state that dispersion binds, as it does a large adsorbed molecule, far too high. The methods' agreement is therefore also counted without it."], "members": [{"member": "at the two atoms of one dimer (bare Ge and bare Ge)", "r²SCAN+rVV10": 0.55, "HSE06-D3(BJ)": 0.67, "rev-vdW-DF2": 0.67, "RPBE": 0.69}, {"member": "at the two atoms of one dimer (bare Si and bare As)", "note": "The program warned of one of its states in HSE06-D3(BJ).", "r²SCAN+rVV10": 0.35, "HSE06-D3(BJ)": 0.33, "rev-vdW-DF2": 0.4, "RPBE": 0.7}, {"member": "at the two atoms of one dimer (bare Si and bare C)", "note": "Its own record lists a doubt. Its reaction energy is for the product in which SiH₃ goes to the Si atom and H to the C atom, and its other values are for a path on which SiH₃ goes to the C atom and H to the Si atom.", "r²SCAN+rVV10": 0.08, "HSE06-D3(BJ)": 0.04, "rev-vdW-DF2": 0.11, "RPBE": 0.29}, {"member": "at the two atoms of one dimer (bare Si and bare Ga)", "note": "Its own record lists a doubt. Its reaction energy is for the product in which SiH₃ goes to the Ga atom and H to the Si atom, and its other values are for a path on which SiH₃ goes to the Si atom and H to the Ga atom.", "r²SCAN+rVV10": 0.68, "HSE06-D3(BJ)": 0.79, "rev-vdW-DF2": 0.73, "RPBE": 0.71}, {"member": "at the two atoms of one dimer (bare Si and bare Ge)", "r²SCAN+rVV10": 0.38, "HSE06-D3(BJ)": 0.46, "rev-vdW-DF2": 0.46, "RPBE": 0.43}, {"member": "at the two atoms of one dimer (bare Si and bare P)", "note": "The program warned of one of its states in HSE06-D3(BJ).", "r²SCAN+rVV10": 0.24, "HSE06-D3(BJ)": 0.2, "rev-vdW-DF2": 0.28, "RPBE": 0.56}, {"member": "at the two atoms of one dimer (bare Si and bare Sb)", "note": "Only a part of the step has a saddle."}, {"member": "at the two atoms of one dimer (bare Si and bare Si)", "note": "Its own record lists a doubt.", "r²SCAN+rVV10": 0.23, "HSE06-D3(BJ)": 0.26, "rev-vdW-DF2": 0.3, "RPBE": 0.28}, {"member": "at the two atoms of one dimer (bare Si and bare Sn)", "note": "No path was found."}], "agreement": {"margin": 0.03, "all methods but RPBE": {"on_each_member's_sign": {"agree": 7, "disagree": 0}, "on_each_pair's_order": {"agree": 19, "disagree": 0, "too_close_to_tell": 2}}, "all methods": {"on_each_member's_sign": {"agree": 7, "disagree": 0}, "on_each_pair's_order": {"agree": 14, "disagree": 3, "too_close_to_tell": 4}}, "HSE06-D3(BJ) against r²SCAN+rVV10": {"on_each_member's_sign": {"agree": 7, "disagree": 0}, "on_each_pair's_order": {"agree": 19, "disagree": 0, "too_close_to_tell": 2}, "mean_difference": 0.0343, "mean_absolute_difference_as_percent_of_the_mean_size": 17.5, "mean_absolute_difference_in_changes_between_members_as_percent_of_their_mean_size": 34.1}, "rev-vdW-DF2 against r²SCAN+rVV10": {"on_each_member's_sign": {"agree": 7, "disagree": 0}, "on_each_pair's_order": {"agree": 19, "disagree": 0, "too_close_to_tell": 2}, "mean_difference": 0.0629, "mean_absolute_difference_as_percent_of_the_mean_size": 17.5, "mean_absolute_difference_in_changes_between_members_as_percent_of_their_mean_size": 14.3}, "RPBE against r²SCAN+rVV10": {"on_each_member's_sign": {"agree": 7, "disagree": 0}, "on_each_pair's_order": {"agree": 14, "disagree": 1, "too_close_to_tell": 6}, "mean_difference": 0.164, "mean_absolute_difference_as_percent_of_the_mean_size": 45.8, "mean_absolute_difference_in_changes_between_members_as_percent_of_their_mean_size": 64.3}}}, {"quantity": "the saddle's energy from the gas, in eV", "methods_and_checks": ["Plane-wave PAW DFT on slabs in the DFT code, with no zero-point terms. A learned potential proposed the structures, r²SCAN+rVV10 converged them, and any other method is a single point on those. This sort of step missed our check against measurements. Against 3 measured activation energies of hydrides' and HCl's sticking on Si(001) and Ge(001), with zero-point terms added and the lowest of our mechanisms for each, r²SCAN+rVV10 was off by 0.33 eV on average (98% of their mean size), and too low in each. On the same structures the error was 0.26 eV (77%) in HSE06-D3(BJ), 0.21 eV (62%) in rev-vdW-DF2, 0.19 eV (57%) in RPBE. An apparent activation energy of sticking is only a rough measure of the saddle's energy from the gas. RPBE has no dispersion term, so can put a state that dispersion binds, as it does a large adsorbed molecule, far too high. The methods' agreement is therefore also counted without it."], "members": [{"member": "at the two atoms of one dimer (bare Ge and bare Ge)", "r²SCAN+rVV10": 0.14, "HSE06-D3(BJ)": 0.14, "rev-vdW-DF2": 0.31, "RPBE": 0.69}, {"member": "at the two atoms of one dimer (bare Si and bare As)", "note": "The program warned of one of its states in HSE06-D3(BJ).", "r²SCAN+rVV10": 0.29, "HSE06-D3(BJ)": 0.25, "rev-vdW-DF2": 0.29, "RPBE": 0.7}, {"member": "at the two atoms of one dimer (bare Si and bare C)", "note": "Its own record lists a doubt. Its reaction energy is for the product in which SiH₃ goes to the Si atom and H to the C atom, and its other values are for a path on which SiH₃ goes to the C atom and H to the Si atom.", "r²SCAN+rVV10": -0.23, "HSE06-D3(BJ)": -0.4, "rev-vdW-DF2": -0.14, "RPBE": 0.29}, {"member": "at the two atoms of one dimer (bare Si and bare Ga)", "note": "Its own record lists a doubt. Its reaction energy is for the product in which SiH₃ goes to the Ga atom and H to the Si atom, and its other values are for a path on which SiH₃ goes to the Si atom and H to the Ga atom.", "r²SCAN+rVV10": 0.24, "HSE06-D3(BJ)": 0.22, "rev-vdW-DF2": 0.34, "RPBE": 0.71}, {"member": "at the two atoms of one dimer (bare Si and bare Ge)", "r²SCAN+rVV10": -0.11, "HSE06-D3(BJ)": -0.14, "rev-vdW-DF2": 0.03, "RPBE": 0.43}, {"member": "at the two atoms of one dimer (bare Si and bare P)", "note": "The program warned of one of its states in HSE06-D3(BJ).", "r²SCAN+rVV10": 0.15, "HSE06-D3(BJ)": 0.09, "rev-vdW-DF2": 0.15, "RPBE": 0.56}, {"member": "at the two atoms of one dimer (bare Si and bare Sb)", "note": "Only a part of the step has a saddle."}, {"member": "at the two atoms of one dimer (bare Si and bare Si)", "note": "Its own record lists a doubt.", "r²SCAN+rVV10": -0.18, "HSE06-D3(BJ)": -0.24, "rev-vdW-DF2": -0.06, "RPBE": 0.29}, {"member": "at the two atoms of one dimer (bare Si and bare Sn)", "note": "No path was found."}], "agreement": {"margin": 0.03, "all methods but RPBE": {"on_each_member's_sign": {"agree": 6, "disagree": 0, "too_close_to_tell": 1}, "on_each_pair's_order": {"agree": 17, "disagree": 1, "too_close_to_tell": 3}}, "all methods": {"on_each_member's_sign": {"agree": 4, "disagree": 3}, "on_each_pair's_order": {"agree": 16, "disagree": 1, "too_close_to_tell": 4}}, "HSE06-D3(BJ) against r²SCAN+rVV10": {"on_each_member's_sign": {"agree": 7, "disagree": 0}, "on_each_pair's_order": {"agree": 19, "disagree": 0, "too_close_to_tell": 2}, "mean_difference": -0.0543, "mean_absolute_difference_as_percent_of_the_mean_size": 28.4, "mean_absolute_difference_in_changes_between_members_as_percent_of_their_mean_size": 23.3}, "rev-vdW-DF2 against r²SCAN+rVV10": {"on_each_member's_sign": {"agree": 6, "disagree": 0, "too_close_to_tell": 1}, "on_each_pair's_order": {"agree": 17, "disagree": 1, "too_close_to_tell": 3}, "mean_difference": 0.0886, "mean_absolute_difference_as_percent_of_the_mean_size": 46.3, "mean_absolute_difference_in_changes_between_members_as_percent_of_their_mean_size": 30.8}, "RPBE against r²SCAN+rVV10": {"on_each_member's_sign": {"agree": 4, "disagree": 3}, "on_each_pair's_order": {"agree": 16, "disagree": 0, "too_close_to_tell": 5}, "mean_difference": 0.481, "mean_absolute_difference_as_percent_of_the_mean_size": 251.5, "mean_absolute_difference_in_changes_between_members_as_percent_of_their_mean_size": 27.4}}}, {"quantity": "the adsorption energy, in eV", "methods_and_checks": ["Plane-wave PAW DFT on slabs in the DFT code, with no zero-point terms. A learned potential proposed the structures, r²SCAN+rVV10 converged them, and any other method is a single point on those. This sort of step missed our check against measurements. Against 3 measured activation energies of hydrides' and HCl's sticking on Si(001) and Ge(001), with zero-point terms added and the lowest of our mechanisms for each, r²SCAN+rVV10 was off by 0.33 eV on average (98% of their mean size), and too low in each. On the same structures the error was 0.26 eV (77%) in HSE06-D3(BJ), 0.21 eV (62%) in rev-vdW-DF2, 0.19 eV (57%) in RPBE. An apparent activation energy of sticking is only a rough measure of the saddle's energy from the gas. RPBE has no dispersion term, so can put a state that dispersion binds, as it does a large adsorbed molecule, far too high. The methods' agreement is therefore also counted without it."], "members": [{"member": "at the two atoms of one dimer (bare Ge and bare Ge)", "r²SCAN+rVV10": -0.41, "HSE06-D3(BJ)": -0.53, "rev-vdW-DF2": -0.36, "RPBE": 0.17}, {"member": "at the two atoms of one dimer (bare Si and bare As)", "note": "The program warned of one of its states in HSE06-D3(BJ).", "r²SCAN+rVV10": -0.06, "HSE06-D3(BJ)": -0.07, "rev-vdW-DF2": -0.1, "RPBE": 0.27}, {"member": "at the two atoms of one dimer (bare Si and bare C)", "note": "Its own record lists a doubt. Its reaction energy is for the product in which SiH₃ goes to the Si atom and H to the C atom, and its other values are for a path on which SiH₃ goes to the C atom and H to the Si atom.", "r²SCAN+rVV10": -0.31, "HSE06-D3(BJ)": -0.43, "rev-vdW-DF2": -0.25, "RPBE": 0.12}, {"member": "at the two atoms of one dimer (bare Si and bare Ga)", "note": "Its own record lists a doubt. Its reaction energy is for the product in which SiH₃ goes to the Ga atom and H to the Si atom, and its other values are for a path on which SiH₃ goes to the Si atom and H to the Ga atom.", "r²SCAN+rVV10": -0.44, "HSE06-D3(BJ)": -0.57, "rev-vdW-DF2": -0.39, "RPBE": 0.15}, {"member": "at the two atoms of one dimer (bare Si and bare Ge)", "r²SCAN+rVV10": -0.49, "HSE06-D3(BJ)": -0.61, "rev-vdW-DF2": -0.43, "RPBE": 0.13}, {"member": "at the two atoms of one dimer (bare Si and bare P)", "note": "The program warned of one of its states in HSE06-D3(BJ).", "r²SCAN+rVV10": -0.1, "HSE06-D3(BJ)": -0.12, "rev-vdW-DF2": -0.14, "RPBE": 0.24}, {"member": "at the two atoms of one dimer (bare Si and bare Sb)", "note": "Its own record lists a doubt. The program warned of one of its states in HSE06-D3(BJ).", "r²SCAN+rVV10": -0.22, "HSE06-D3(BJ)": -0.28, "rev-vdW-DF2": -0.28, "RPBE": 0.17}, {"member": "at the two atoms of one dimer (bare Si and bare Si)", "note": "Its own record lists a doubt.", "r²SCAN+rVV10": -0.41, "HSE06-D3(BJ)": -0.5, "rev-vdW-DF2": -0.36, "RPBE": 0.01}, {"member": "at the two atoms of one dimer (bare Si and bare Sn)", "note": "Its own record lists a doubt.", "r²SCAN+rVV10": -0.47, "HSE06-D3(BJ)": -0.53, "rev-vdW-DF2": -0.4, "RPBE": -0.02}], "agreement": {"margin": 0.03, "all methods but RPBE": {"on_each_member's_sign": {"agree": 9, "disagree": 0}, "on_each_pair's_order": {"agree": 28, "disagree": 0, "too_close_to_tell": 8}}, "all methods": {"on_each_member's_sign": {"agree": 0, "disagree": 7, "too_close_to_tell": 2}, "on_each_pair's_order": {"agree": 20, "disagree": 5, "too_close_to_tell": 11}}, "HSE06-D3(BJ) against r²SCAN+rVV10": {"on_each_member's_sign": {"agree": 9, "disagree": 0}, "on_each_pair's_order": {"agree": 29, "disagree": 0, "too_close_to_tell": 7}, "mean_difference": -0.0811, "mean_absolute_difference_as_percent_of_the_mean_size": 25.1, "mean_absolute_difference_in_changes_between_members_as_percent_of_their_mean_size": 28.5}, "rev-vdW-DF2 against r²SCAN+rVV10": {"on_each_member's_sign": {"agree": 9, "disagree": 0}, "on_each_pair's_order": {"agree": 30, "disagree": 0, "too_close_to_tell": 6}, "mean_difference": 0.0222, "mean_absolute_difference_as_percent_of_the_mean_size": 16.5, "mean_absolute_difference_in_changes_between_members_as_percent_of_their_mean_size": 30.3}, "RPBE against r²SCAN+rVV10": {"on_each_member's_sign": {"agree": 0, "disagree": 7, "too_close_to_tell": 2}, "on_each_pair's_order": {"agree": 22, "disagree": 2, "too_close_to_tell": 12}, "mean_difference": 0.461, "mean_absolute_difference_as_percent_of_the_mean_size": 142.6, "mean_absolute_difference_in_changes_between_members_as_percent_of_their_mean_size": 68.8}}}, {"quantity": "the reaction energy, in eV", "methods_and_checks": ["Plane-wave PAW DFT on slabs in the DFT code, with no zero-point terms. A learned potential proposed the structures, r²SCAN+rVV10 converged them, and any other method is a single point on those. This sort of step missed our check against measurements. Against 3 measured activation energies of hydrides' and HCl's sticking on Si(001) and Ge(001), with zero-point terms added and the lowest of our mechanisms for each, r²SCAN+rVV10 was off by 0.33 eV on average (98% of their mean size), and too low in each. On the same structures the error was 0.26 eV (77%) in HSE06-D3(BJ), 0.21 eV (62%) in rev-vdW-DF2, 0.19 eV (57%) in RPBE. An apparent activation energy of sticking is only a rough measure of the saddle's energy from the gas. RPBE has no dispersion term, so can put a state that dispersion binds, as it does a large adsorbed molecule, far too high. The methods' agreement is therefore also counted without it."], "members": [{"member": "at the two atoms of one dimer (bare Ge and bare Ge)", "r²SCAN+rVV10": -1.64, "HSE06-D3(BJ)": -1.71, "rev-vdW-DF2": -1.31, "RPBE": -0.94}, {"member": "at the two atoms of one dimer (bare Si and bare As)", "note": "The program warned of one of its states in HSE06-D3(BJ).", "r²SCAN+rVV10": -1.26, "HSE06-D3(BJ)": -1.38, "rev-vdW-DF2": -1.17, "RPBE": -0.71}, {"member": "at the two atoms of one dimer (bare Si and bare C)", "note": "Its own record lists a doubt. Its reaction energy is for the product in which SiH₃ goes to the Si atom and H to the C atom, and its other values are for a path on which SiH₃ goes to the C atom and H to the Si atom.", "r²SCAN+rVV10": -2.38, "HSE06-D3(BJ)": -2.56, "rev-vdW-DF2": -2.18, "RPBE": -1.84}, {"member": "at the two atoms of one dimer (bare Si and bare Ga)", "note": "Its own record lists a doubt. Its reaction energy is for the product in which SiH₃ goes to the Ga atom and H to the Si atom, and its other values are for a path on which SiH₃ goes to the Si atom and H to the Ga atom.", "r²SCAN+rVV10": -1.43, "HSE06-D3(BJ)": -1.49, "rev-vdW-DF2": -1.29, "RPBE": -0.95}, {"member": "at the two atoms of one dimer (bare Si and bare Ge)", "r²SCAN+rVV10": -1.96, "HSE06-D3(BJ)": -2.01, "rev-vdW-DF2": -1.67, "RPBE": -1.31}, {"member": "at the two atoms of one dimer (bare Si and bare P)", "note": "The program warned of one of its states in HSE06-D3(BJ).", "r²SCAN+rVV10": -1.56, "HSE06-D3(BJ)": -1.68, "rev-vdW-DF2": -1.48, "RPBE": -0.99}, {"member": "at the two atoms of one dimer (bare Si and bare Sb)", "note": "Its own record lists a doubt. The program warned of one of its states in HSE06-D3(BJ).", "r²SCAN+rVV10": -0.77, "HSE06-D3(BJ)": -0.86, "rev-vdW-DF2": -0.68, "RPBE": -0.31}, {"member": "at the two atoms of one dimer (bare Si and bare Si)", "note": "Its own record lists a doubt.", "r²SCAN+rVV10": -2.28, "HSE06-D3(BJ)": -2.33, "rev-vdW-DF2": -2.04, "RPBE": -1.69}, {"member": "at the two atoms of one dimer (bare Si and bare Sn)", "note": "Its own record lists a doubt.", "r²SCAN+rVV10": -1.64, "HSE06-D3(BJ)": -1.69, "rev-vdW-DF2": -1.35, "RPBE": -1.04}], "agreement": {"margin": 0.03, "all methods but RPBE": {"on_each_member's_sign": {"agree": 9, "disagree": 0}, "on_each_pair's_order": {"agree": 32, "disagree": 2, "too_close_to_tell": 2}}, "all methods": {"on_each_member's_sign": {"agree": 9, "disagree": 0}, "on_each_pair's_order": {"agree": 32, "disagree": 2, "too_close_to_tell": 2}}, "HSE06-D3(BJ) against r²SCAN+rVV10": {"on_each_member's_sign": {"agree": 9, "disagree": 0}, "on_each_pair's_order": {"agree": 33, "disagree": 0, "too_close_to_tell": 3}, "mean_difference": -0.0878, "mean_absolute_difference_as_percent_of_the_mean_size": 5.3, "mean_absolute_difference_in_changes_between_members_as_percent_of_their_mean_size": 8.5}, "rev-vdW-DF2 against r²SCAN+rVV10": {"on_each_member's_sign": {"agree": 9, "disagree": 0}, "on_each_pair's_order": {"agree": 32, "disagree": 2, "too_close_to_tell": 2}, "mean_difference": 0.194, "mean_absolute_difference_as_percent_of_the_mean_size": 11.7, "mean_absolute_difference_in_changes_between_members_as_percent_of_their_mean_size": 19.7}, "RPBE against r²SCAN+rVV10": {"on_each_member's_sign": {"agree": 9, "disagree": 0}, "on_each_pair's_order": {"agree": 33, "disagree": 1, "too_close_to_tell": 2}, "mean_difference": 0.571, "mean_absolute_difference_as_percent_of_the_mean_size": 34.5, "mean_absolute_difference_in_changes_between_members_as_percent_of_their_mean_size": 15.3}}}]}